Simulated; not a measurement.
{"material": "amorphous SiO₂/largely crystalline HfO₂ with an oxide layer of 75% Nd and 25% In", "family": "dipole layers between amorphous silica and largely crystalline hafnia", "design": {"dopant": "In", "codopant": "Nd", "share": 75}, "added_cations_1e14_per_cm2": {"In": 1.81, "Nd": 5.44}, "method": "Learned potentials made this structure. NEP89 quenched the two films, and PET-MAD relaxed them, and then, with every mass set to 25 u, melted the middle of the stack at 5000 K, held it at 3200 K for 4.5 ps, cooled it to 1400 K in 9 ps and then to 100 K, and relaxed it. r²SCAN in our DFT code at 500 eV (PAW, Γ point, dipole correction) then relaxed it for up to 12 steps, towards 0.12 eV/Å. Atoms tagged 0 stayed where the potentials put them, and those tagged 2 moved as one body. The undoped stacks' and crystalline oxides' values were calculated beforehand in our DFT code, with the same PAW files. A threshold shift is the vacuum step of a blank, which is the same stack with a layer of HfO₂, less this stack's. The learned potential is poor for open 4f shells, so it melted La in place of Nd, and only the DFT relaxation tells the two apart. There Nd is trivalent, with its 4f electrons held in the core, so their levels are left out of the gap.", "check_against_measurements": "This method missed its check: for six elements, differences between mean shifts were 0.32 V off, where 0.25 was allowed and predicting no change gives 0.44. That supports a large change's direction, and not its size. The other quantities are unchecked. No measured shift was compared for In. No measured shift was compared for Nd.", "limits": "There is no silicon channel, gate metal or fixed charge, and the layer was put at the interface by hand. The potentials have no explicit long-range electrostatics. PET-MAD's energies favour large dipoles more than r²SCAN's do, so it probably exaggerates differences between layers. The slab's free faces can set its gap. The melt's height is fixed by an assumed volume for each oxide, which the added thickness mostly repeats.", "note": "This is one small glass. Its step scatters from glass to glass by 0.6 to 1.2 V, depending on the layer, so only the mean of many is a prediction. A state's shares are as our DFT code divides it among the atoms, and another division would give other shares.", "caution": "Some of these results are doubtful; see the notes after them.", "zero_of_the_shifts": "The blank only adds HfO₂ to HfO₂, which should shift nothing, yet its vacuum step lies 0.26 ± 0.05 V from that of the stack with no layer, for an unknown cause. So the zero of these shifts is unsure by about that much, and those from the blank were mostly more negative than the measured ones.", "threshold_shift_of_all_cells_V": {"mean": -0.506, "standard_error": 0.07, "cells": 128, "mean_from_the_stack_with_no_layer": -0.242}, "r2SCAN": {"vacuum_step_hafnia_less_silica_eV": -0.16, "slab_gap_eV": 3.687, "highest_filled_state_shares": {"O": 0.95, "Si": 0.0, "Hf": 0.04, "In": 0.0, "Nd": 0.0}, "lowest_empty_state_shares": {"O": 0.57, "Si": 0.04, "Hf": 0.04, "In": 0.25, "Nd": 0.09}, "threshold_shift_V": -1.745, "largest_force_left_eV_per_angstrom": 0.113, "dopants": {"In": {"effective_coordination_number": 4.7, "oxygen_bond_angstrom": 2.136, "share_of_its_oxygens_on_Si": 0.38, "share_of_its_oxygens_on_Hf": 0.38}, "Nd": {"effective_coordination_number": 5.68, "oxygen_bond_angstrom": 2.402, "share_of_its_oxygens_on_Si": 0.34, "share_of_its_oxygens_on_Hf": 0.69}}, "Si_O_Si_bridges": 43, "oxygens_on_one_Si": 10, "O_O_bonds": 0}, "structure_from_the_learned_potentials": {"cell_angstrom": [10.5, 10.5, 29.0], "elements": "O O O O O Si O Si O O O O Si O Si O Si O Si O O O O Si O Si Si Si O Si O O O Si O Si Si O Si Si O O Si O O Si O Si O O O O O O O Si Si O O O O Si O O O O O O Si O O Si O Hf O O O O Hf Hf O O Hf O O Hf O O Hf O Hf O O O O O Hf O Hf O O O O O O O Hf O O O Hf Hf Hf O O Hf O Hf Hf O O O Hf Hf Hf O O O O O O Hf Hf Hf O O Hf O O O O O O Hf O In Nd O O O Nd O Nd O Nd O O O O O O In Nd Nd", "tags": "00010111010101100110000000010110111000000010110111001100010111111011110112222121121122112121222212112222122121122112121222111122211211121111121211111111111111111111", "positions_angstrom": [[1.98, 3.914, 7.822], [7.871, 2.614, 7.94], [5.545, 5.747, 6.444], [5.409, 8.36, 10.491], [4.013, 0.08, 5.864], [2.207, 0.039, 12.233], [4.061, 5.452, 10.328], [0.902, 4.734, 11.745], [9.98, 6.447, 5.062], [0.586, 3.231, 12.285], [4.756, 4.007, 8.212], [6.564, 1.15, 11.306], [0.583, 4.335, 8.552], [7.312, 9.69, 9.543], [3.94, 8.664, 11.085], [0.914, 9.46, 8.802], [7.845, 2.907, 6.325], [9.332, 8.073, 13.819], [2.194, 10.283, 9.338], [8.814, 4.104, 5.804], [8.344, 1.584, 5.49], [6.611, 7.559, 8.121], [1.002, 4.284, 5.408], [5.262, 9.753, 6.48], [1.362, 9.98, 6.288], [8.335, 0.04, 6.012], [10.143, 5.045, 5.903], [1.02, 2.345, 13.576], [5.351, 8.254, 5.857], [4.664, 6.307, 14.57], [10.216, 1.487, 14.029], [2.798, 0.661, 8.116], [0.058, 5.855, 12.535], [7.762, 0.231, 10.733], [3.767, 9.922, 12.154], [9.176, 7.733, 5.701], [5.084, 4.227, 6.642], [10.095, 8.07, 6.998], [2.203, 3.553, 6.234], [0.196, 9.522, 7.353], [6.27, 3.27, 6.074], [4.989, 9.603, 8.067], [5.86, 2.457, 12.009], [9.394, 0.018, 7.267], [8.829, 1.188, 9.995], [5.013, 4.269, 9.775], [2.123, 1.965, 5.929], [3.667, 5.845, 11.842], [2.275, 1.362, 13.173], [5.328, 2.022, 13.453], [6.756, 10.362, 6.351], [8.835, 9.25, 5.083], [3.222, 7.406, 11.769], [7.28, 10.185, 17.932], [10.26, 2.956, 8.724], [2.582, 0.539, 6.516], [6.294, 7.138, 6.574], [1.812, 0.542, 10.724], [7.734, 7.048, 5.893], [4.778, 5.764, 13.005], [8.649, 3.761, 10.402], [7.539, 4.706, 11.116], [6.493, 4.868, 9.889], [2.437, 4.911, 12.239], [3.121, 9.059, 9.776], [10.331, 5.324, 7.505], [4.851, 2.998, 10.804], [0.794, 4.941, 10.087], [8.813, 2.62, 9.272], [4.112, 5.075, 15.476], [3.7, 4.014, 5.826], [6.057, 8.794, 9.044], [0.38, 5.298, 18.455], [1.835, 7.399, 22.41], [5.333, 0.716, 23.938], [0.085, 1.029, 22.111], [5.332, 3.523, 23.876], [3.898, 7.747, 14.616], [8.836, 2.148, 22.405], [8.864, 1.066, 18.382], [10.006, 2.863, 17.92], [1.833, 0.716, 23.933], [3.569, 3.545, 19.695], [1.292, 3.125, 14.998], [5.337, 8.776, 23.884], [5.336, 7.4, 22.414], [8.658, 4.949, 19.73], [6.567, 4.788, 17.903], [3.586, 10.064, 23.509], [1.756, 7.735, 20.325], [0.087, 10.066, 23.507], [10.41, 8.079, 18.125], [3.585, 1.03, 22.118], [8.836, 5.963, 23.935], [5.33, 5.962, 23.937], [7.089, 8.808, 21.932], [1.963, 0.775, 17.436], [0.085, 6.282, 22.115], [7.231, 8.958, 19.794], [5.451, 7.515, 20.286], [1.834, 5.962, 23.931], [3.585, 6.283, 22.115], [1.831, 3.523, 23.87], [7.084, 6.284, 22.122], [10.357, 0.672, 16.922], [3.578, 3.552, 21.92], [0.082, 4.812, 23.5], [7.224, 2.283, 18.262], [0.085, 8.803, 21.929], [5.286, 1.793, 16.389], [10.408, 3.778, 19.707], [3.581, 4.813, 23.501], [5.334, 2.148, 22.408], [1.129, 6.663, 15.398], [2.315, 10.234, 15.665], [7.086, 10.066, 23.513], [5.13, 2.236, 19.862], [1.834, 2.148, 22.402], [6.683, 7.851, 16.425], [1.838, 8.774, 23.879], [8.834, 3.524, 23.874], [0.08, 3.554, 21.917], [5.36, 6.145, 18.772], [9.835, 2.602, 15.839], [0.196, 8.932, 19.844], [8.955, 7.627, 20.272], [7.083, 3.557, 21.922], [7.085, 1.033, 22.124], [8.837, 8.775, 23.887], [2.713, 2.63, 17.858], [9.055, 4.355, 15.322], [7.083, 4.813, 23.506], [7.081, 3.71, 19.724], [5.611, 0.943, 18.278], [7.228, 7.42, 18.442], [8.84, 0.717, 23.935], [9.218, 6.566, 18.379], [5.376, 4.706, 20.232], [8.557, 6.942, 16.434], [4.909, 7.63, 17.433], [8.874, 2.362, 20.206], [3.594, 8.806, 21.928], [1.738, 2.905, 20.269], [8.836, 7.402, 22.415], [1.505, 10.339, 19.128], [9.678, 6.246, 14.737], [8.628, 10.227, 14.339], [8.087, 1.77, 15.689], [6.215, 6.435, 15.092], [3.5, 5.243, 18.584], [2.144, 4.852, 16.666], [8.019, 6.136, 11.599], [9.552, 7.754, 11.6], [3.86, 0.032, 17.783], [4.6, 0.269, 14.873], [8.433, 9.902, 11.938], [5.593, 10.117, 19.855], [8.987, 10.191, 19.832], [1.273, 9.374, 12.857], [6.896, 3.719, 12.275], [6.574, 9.45, 15.238], [1.909, 8.414, 14.705], [6.485, 3.656, 15.763], [3.597, 8.904, 19.504]]}, "structure_after_r2SCAN": {"cell_angstrom": [10.5, 10.5, 29.0], "elements": "O O O O O Si O Si O O O O Si O Si O Si O Si O O O O Si O Si Si Si O Si O O O Si O Si Si O Si Si O O Si O O Si O Si O O O O O O O Si Si O O O O Si O O O O O O Si O O Si O Hf O O O O Hf Hf O O Hf O O Hf O O Hf O Hf O O O O O Hf O Hf O O O O O O O Hf O O O Hf Hf Hf O O Hf O Hf Hf O O O Hf Hf Hf O O O O O O Hf Hf Hf O O Hf O O O O O O Hf O In Nd O O O Nd O Nd O Nd O O O O O O In Nd Nd", "tags": "00010111010101100110000000010110111000000010110111001100010111111011110112222121121122112121222212112222122121122112121222111122211211121111121211111111111111111111", "positions_angstrom": [[1.98, 3.914, 7.822], [7.871, 2.614, 7.94], [5.545, 5.747, 6.444], [5.39, 8.332, 10.472], [4.013, 0.08, 5.864], [2.112, -0.05, 12.079], [3.757, 5.283, 10.173], [0.791, 4.666, 11.66], [9.98, 6.447, 5.062], [0.504, 3.11, 12.007], [4.756, 4.007, 8.212], [6.546, 1.084, 11.36], [0.583, 4.335, 8.552], [7.287, 9.731, 9.508], [3.899, 8.605, 11.026], [0.914, 9.46, 8.802], [7.845, 2.907, 6.325], [9.712, 8.078, 13.766], [2.201, 10.28, 9.304], [8.814, 4.104, 5.804], [8.344, 1.584, 5.49], [6.611, 7.559, 8.121], [1.002, 4.284, 5.408], [5.262, 9.753, 6.48], [1.362, 9.98, 6.288], [8.335, 0.04, 6.012], [10.143, 5.045, 5.903], [0.805, 2.197, 13.315], [5.351, 8.254, 5.857], [4.45, 6.151, 14.295], [9.957, 1.378, 13.658], [2.798, 0.661, 8.116], [-0.116, 5.721, 12.442], [7.757, 0.218, 10.738], [3.692, 9.851, 12.11], [9.176, 7.733, 5.701], [5.084, 4.227, 6.642], [10.095, 8.07, 6.998], [2.203, 3.553, 6.234], [0.196, 9.522, 7.353], [6.27, 3.27, 6.074], [4.989, 9.603, 8.067], [5.828, 2.433, 11.945], [9.394, 0.018, 7.267], [8.792, 1.256, 10.054], [4.931, 4.266, 9.768], [2.123, 1.965, 5.929], [3.491, 5.771, 11.679], [2.107, 1.228, 13.076], [5.157, 2.06, 13.341], [6.756, 10.362, 6.351], [8.835, 9.25, 5.083], [3.099, 7.333, 11.561], [7.028, 9.814, 17.392], [10.26, 2.956, 8.724], [2.582, 0.539, 6.516], [6.294, 7.138, 6.574], [1.852, 0.624, 10.619], [7.734, 7.048, 5.893], [4.699, 5.655, 12.72], [8.523, 3.894, 10.288], [7.451, 4.799, 11.138], [6.303, 5.049, 10.021], [2.281, 4.897, 12.239], [3.131, 9.06, 9.707], [10.331, 5.324, 7.505], [4.871, 2.938, 10.708], [0.755, 4.997, 10.035], [8.795, 2.666, 9.282], [3.96, 4.836, 15.115], [3.7, 4.014, 5.826], [6.052, 8.796, 9.044], [0.131, 4.973, 17.894], [1.628, 7.159, 21.887], [5.125, 0.476, 23.415], [-0.123, 0.789, 21.588], [5.124, 3.283, 23.353], [3.567, 7.506, 14.318], [8.628, 1.909, 21.882], [8.648, 0.742, 17.922], [9.916, 2.442, 17.483], [1.625, 0.476, 23.41], [3.354, 3.312, 19.205], [0.989, 3.01, 14.719], [5.129, 8.536, 23.361], [5.129, 7.16, 21.891], [8.446, 4.663, 19.19], [6.301, 4.455, 17.414], [3.378, 9.825, 22.986], [1.572, 7.49, 19.798], [-0.121, 9.827, 22.984], [10.249, 7.773, 17.617], [3.377, 0.79, 21.595], [8.628, 5.724, 23.412], [5.123, 5.722, 23.414], [6.882, 8.568, 21.41], [1.703, 0.568, 16.96], [-0.123, 6.042, 21.592], [6.975, 8.654, 19.311], [5.205, 7.278, 19.782], [1.626, 5.723, 23.408], [3.377, 6.043, 21.592], [1.624, 3.283, 23.347], [6.877, 6.044, 21.599], [9.968, 0.293, 16.331], [3.371, 3.313, 21.397], [-0.125, 4.572, 22.977], [7.04, 1.936, 17.852], [-0.123, 8.563, 21.406], [5.062, 1.629, 16.033], [10.2, 3.499, 19.221], [3.374, 4.573, 22.978], [5.126, 1.909, 21.886], [0.944, 6.332, 15.142], [2.066, 10.006, 15.238], [6.879, 9.826, 22.99], [4.926, 2.011, 19.395], [1.626, 1.908, 21.879], [6.434, 7.8, 16.076], [1.631, 8.534, 23.356], [8.626, 3.285, 23.351], [-0.128, 3.314, 21.394], [5.138, 5.874, 18.277], [9.517, 2.492, 15.46], [0.003, 8.648, 19.328], [8.768, 7.341, 19.74], [6.876, 3.317, 21.4], [6.878, 0.794, 21.601], [8.629, 8.535, 23.364], [2.5, 2.411, 17.376], [8.697, 4.229, 15.047], [6.876, 4.574, 22.983], [6.86, 3.444, 19.22], [5.387, 0.705, 17.835], [6.986, 7.073, 18.002], [8.632, 0.477, 23.412], [9.001, 6.306, 17.881], [5.181, 4.491, 19.753], [8.316, 6.934, 15.973], [4.652, 7.532, 17.088], [8.693, 2.101, 19.714], [3.386, 8.567, 21.405], [1.535, 2.638, 19.768], [8.629, 7.162, 21.892], [1.244, 10.099, 18.61], [9.49, 6.067, 14.455], [8.553, 10.066, 14.329], [7.798, 1.63, 15.244], [5.981, 6.329, 14.82], [3.265, 5.025, 18.14], [1.969, 4.609, 16.265], [7.98, 6.204, 11.647], [9.64, 7.794, 11.569], [3.601, -0.153, 17.314], [4.389, 0.104, 14.56], [8.434, 9.801, 11.875], [5.382, 9.864, 19.376], [8.741, 9.88, 19.343], [1.164, 9.208, 12.414], [6.871, 3.694, 12.249], [6.337, 9.328, 14.759], [1.525, 8.161, 14.399], [6.184, 3.469, 15.223], [3.404, 8.664, 18.976]]}, "notes_on_the_results": {"known_limit": "Where our DFT code holds a lanthanide's 4f shell in the core, it uses pslibrary's PAW files with an added f projector. That projector was set by agreement with VASP, so a repeat in VASP isn't wholly independent. "}, "run_times": ["melt and quench of 2 cells with the learned potential PET-MAD, 64 runs (164 atoms): 2,383 to 6,488 s each on 4 vCPUs (AMD EPYC, Intel Xeon).", "r²SCAN relaxation in our DFT code, 128 runs (164 atoms): 178 to 1,226 s each on 16 vCPUs (AMD EPYC, Intel Xeon).", "HSE06 single point in our DFT code, 4 runs (164 atoms): 500 to 1,017 s each on 16 vCPUs (AMD EPYC, Intel Xeon)."]}